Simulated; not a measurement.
{"formula": "Ba5(BO3)3F", "space_group": "Pnma", "property": "relaxed structure and ground state", "method": {"name": "HSEsol", "program": "dft", "in_general": "The crystal is relaxed with density functional theory in a plane-wave PAW code, using HSEsol, a hybrid of PBEsol with a quarter of exact exchange at short range, with spin. DFT starts from a learned potential's guess (PET-MAD or PET-OMat) where that lies near the starting structure, and from the starting structure too where the guess goes far. A few collinear magnetic orders are tried wherever a moment survives, and the relaxation keeps the starting symmetry unless such an order lowers it. All this is at 0 K, for perfectly ordered crystals, without zero-point energy, spin–orbit coupling, a Hubbard U or long-range dispersion forces. Here r²SCAN relaxes each crystal first and searches its magnetic orders. HSEsol then relaxes it again on a coarser k-mesh, and its energy is corrected to the usual mesh by the change that r²SCAN shows between the two. In HSE06, where we tested it, that leaves an error of about 2 meV per atom in an insulator, and up to 20 in a metal. Where both functionals give a crystal no moments and a gap of over 0.15 eV, and r²SCAN shows that the coarser mesh displaces its structure, that is corrected in the same way.", "caveats": ["HSEsol keeps HSE06's screening length, which HSE06's authors chose partly by its agreement with 13 solids' measured band gaps, and this crystal may have been among them."]}, "structure": {"cell": {"a": 7.577, "b": 14.675, "c": 10.197}, "sites": [["Ba", "4c", 0.2134, 0.25, 0.02], ["Ba", "8d", 0.0251, 0.6107, 0.2535], ["Ba", "8d", 0.2502, 0.1194, 0.3742], ["B", "4c", 0.2225, 0.25, 0.6145], ["B", "8d", 0.1982, 0.0401, 0.0604], ["O", "4c", 0.0681, 0.25, 0.5448], ["O", "4c", 0.2201, 0.25, 0.7501], ["O", "4c", 0.382, 0.25, 0.5509], ["O", "8d", 0.0939, 0.0902, 0.1441], ["O", "8d", 0.2232, 0.0386, 0.605], ["O", "8d", 0.2242, 0.0677, 0.9325], ["F", "4c", 0.3893, 0.25, 0.2356]], "relaxed_in": "HSEsol", "starting_structure": "a measured one from the Crystallography Open Database", "before_relaxation": {"space_group": "Pnma", "cell": {"a": 7.608, "b": 14.83, "c": 10.287}, "sites": [["Ba", "4c", 0.2123, 0.25, 0.0207], ["Ba", "8d", 0.0262, 0.6101, 0.2517], ["Ba", "8d", 0.2441, 0.1195, 0.3737], ["B", "4c", 0.2194, 0.25, 0.6147], ["B", "8d", 0.1996, 0.0407, 0.0597], ["O", "4c", 0.0654, 0.25, 0.5461], ["O", "4c", 0.2187, 0.25, 0.7494], ["O", "4c", 0.3794, 0.25, 0.5507], ["O", "8d", 0.0919, 0.0884, 0.1428], ["O", "8d", 0.2193, 0.0373, 0.6052], ["O", "8d", 0.2265, 0.0685, 0.9336], ["F", "4c", 0.3984, 0.25, 0.2351]]}}, "values": {"volume_Å3_per_atom": 15.75, "density_g_per_cm3": 5.17, "formation_energy_eV_per_atom": -3.069, "band_gap_eV": 5.65, "least_direct_gap_eV": 5.65, "magnetic_order": "none"}, "measured": ["Measured at an unlisted temperature: a = 7.608 Å, b = 14.830 Å and c = 10.287 Å (Rashchenko et al., Journal of Applied Crystallography, 2013; COD 2300387). The relaxed volume is 2.3% smaller. In the measured cell, the relaxed fractional coordinates put every atom within 0.07 Å of its measured place."], "notes_on_the_results": {"notes": ["Relaxed Ba₅(BO₃)₃F: space group Pnma, 72 atoms in the primitive cell, 15.75 Å³ per atom, 5.17 g/cm³", "Neighbours: Ba1 has 1 F at 2.57 Å and 7 O at 2.61 to 2.82 Å. Ba2 has 9 O at 2.60 to 3.20 Å. Ba3 has 2 F at 2.60 and 3.52 Å and 6 O at 2.64 to 2.93 Å [1 more O at 3.60 Å]. B1 and B2 have 3 O at 1.37 to 1.38 Å. O1, O2 and O3 have 1 B at 1.37 to 1.38 Å and 5 Ba at 2.61 to 2.99 Å. O4 has 1 B at 1.38 Å and 4 Ba (3 at 2.65 to 2.81 and 1 at 3.20 Å). O5 has 1 B at 1.38 Å and 3 Ba (1 at 2.60, 1 at 2.64 and 1 at 2.65 Å). O6 has 1 B at 1.38 Å and 4 Ba (1 at 2.71, 1 at 2.75 and 2 at 2.82 Å). F has 6 Ba (3 at 2.57 to 2.60 and 3 at 3.50 to 3.52 Å). The shortest Ba–B distance is 3.04 Å and Ba–Ba 3.79 Å.", "Formation energy: −3.069 eV per atom, from bcc Ba (space group Im-3m), α-rhombohedral B (space group R-3m), O₂ molecules and F₂ molecules.", "Magnetism: no moments.", "r²SCAN had relaxed the crystal to 16.21 Å³ per atom.", "Band gap (HSEsol): 5.65 eV, direct, at Γ. On this structure r²SCAN's gap is 4.72 eV, and direct."]}, "run_times": {"this_calculation": ["The learned potential PET-MAD, first guess at the structure, which DFT may not use (72 atoms): 19 s on 4 vCPUs (AMD EPYC).", "r²SCAN single point, 3 runs (72 atoms): from 20 s (36 k-points) to 31 s (12 k-points, spin-polarised) on 16 vCPUs (AMD EPYC), summing to 81 s.", "r²SCAN single point (72 atoms, 4 k-points): 17 s on 4 vCPUs (AMD EPYC).", "r²SCAN relaxation (72 atoms, 12 k-points, 5 steps): 22 s on 16 vCPUs (AMD EPYC).", "HSEsol relaxation (72 atoms, 4 k-points, 9 steps): 16 min on 32 vCPUs (AMD EPYC).", "r²SCAN single point with band energies, 2 runs (72 atoms, 12 k-points): 15 s (bands at 4 k-points) and 36 s (bands at 28 k-points) on 16 vCPUs (AMD EPYC).", "HSEsol single point (72 atoms, 4 k-points): 1.7 min on 32 vCPUs (AMD EPYC).", "Together these used 10 vCPU-hours."]}}